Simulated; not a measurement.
{"formula": "CsPbBr3", "space_group": "Pnma", "property": "relaxed structure and ground state", "method": {"name": "RPBE", "program": "dft", "in_general": "The crystal is relaxed with density functional theory in a plane-wave PAW code, using RPBE, a GGA functional, with spin. DFT starts from a learned potential's guess (PET-MAD or PET-OMat) where that lies near the starting structure, and from the starting structure too where the guess goes far. A few collinear magnetic orders are tried wherever a moment survives, and the relaxation keeps the starting symmetry unless such an order lowers it. All this is at 0 K, for perfectly ordered crystals, without zero-point energy, spin–orbit coupling, a Hubbard U or long-range dispersion forces.", "caveats": ["Spin–orbit coupling, which is left out, may narrow this gap. In our tests on 186 insulators with lead, pooled over methods from PBE and r²SCAN to hybrids and G₀W₀, it took 0.3 eV off the gap in the median, and up to 1.4."]}, "structure": {"cell": {"a": 8.67, "b": 12.192, "c": 8.547}, "sites": [["Cs", "4c", 0.0427, 0.25, 0.4904], ["Pb", "4a", 0, 0, 0], ["Br", "4c", 0.4869, 0.25, 0.5649], ["Br", "8d", 0.2132, 0.5338, 0.7123]], "relaxed_in": "RPBE", "starting_structure": "a measured one from the Crystallography Open Database", "before_relaxation": {"space_group": "Pnma", "cell": {"a": 8.244, "b": 11.735, "c": 8.198}, "sites": [["Cs", "4c", 0.031, 0.25, 0.493], ["Pb", "4a", 0, 0, 0], ["Br", "4c", 0.4963, 0.25, 0.5455], ["Br", "8d", 0.2065, 0.5239, 0.7061]]}}, "values": {"volume_Å3_per_atom": 45.17, "density_g_per_cm3": 4.26, "formation_energy_eV_per_atom": -1.332, "band_gap_eV": 2.32, "least_direct_gap_eV": 2.32, "magnetic_order": "none"}, "measured": ["Measured at an unlisted temperature: a = 8.244 Å, b = 11.735 Å and c = 8.198 Å (Stoumpos et al., Crystal Growth & Design, 2013; COD 4510745). The relaxed volume is 13.9% larger. In the measured cell, the relaxed fractional coordinates put every atom within 0.18 Å of its measured place."], "notes_on_the_results": {"notes": ["Relaxed CsPbBr₃: space group Pnma, 20 atoms in the primitive cell, 45.17 Å³ per atom, 4.26 g/cm³", "Neighbours: Cs has 8 Br at 3.83 to 4.21 Å [2 more Br at 4.77 to 4.86 Å]. Pb has 6 Br (4 at 3.10 and 2 at 3.11 Å) [PbBr₆ octahedron]. Br1 has 2 Pb at 3.10 Å (159° apart) and 2 Cs at 3.83 and 3.90 Å. Br2 has 2 Pb at 3.10 and 3.11 Å (157° apart) and 3 Cs (1 at 3.86, 1 at 4.13 and 1 at 4.21 Å).", "DFT ends in this structure both from the starting structure and from a learned potential's guess.", "Formation energy: −1.332 eV per atom, from bcc Cs (space group Im-3m), fcc Pb (space group Fm-3m) and solid Br₂ (space group Cmce).", "Magnetism: no moments survive from a start with parallel spins.", "Band gap (RPBE): 2.32 eV, direct, at Γ. Spin–orbit coupling, which is left out, may narrow this gap. In our tests on 186 insulators with lead, pooled over methods from PBE and r²SCAN to hybrids and G₀W₀, it took 0.3 eV off the gap in the median, and up to 1.4."]}, "run_times": {"this_calculation": ["RPBE single point, 2 runs (20 atoms, 18 k-points, spin-polarised): 62 to 63 s each on 4 vCPUs (Intel Xeon).", "RPBE relaxation, 2 runs (20 atoms): 72 s (8 k-points, 7 steps) and 2.2 min (18 k-points, 9 steps) on 4 vCPUs (Intel Xeon).", "RPBE relaxation, 2 runs (20 atoms): 18 s (54 k-points, 3 steps) and 22 s (18 k-points, 7 steps) on 16 vCPUs (AMD EPYC).", "RPBE single point with band energies (20 atoms, 18 k-points, bands at 47 k-points): 13 s on 16 vCPUs (AMD EPYC).", "RPBE single point with band energies (20 atoms, 18 k-points, bands at 4 k-points): 13 s on 4 vCPUs (AMD EPYC).", "Together these used 37 vCPU-minutes."]}}